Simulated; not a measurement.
{"formula": "B", "space_group": "R-3m", "property": "doping limits", "method": {"name": "r²SCAN supercells of the charged native defects, at one k-point, corrected for their size, and set against HSE06's band edges", "program": "VASP 6.6.1, with our DFT code for the band edges and the permittivity, and pydefect 0.10.1 for the correction", "known_error": "Where two crystals' limits differed by 0.75 eV or more, the one with the lower value had reached the higher measured carrier density in 26 of 26 p-type pairs, mostly against three oxides, and 36 of 47 n-type ones, and in wide gaps the limits can be too hopeful by 0.7 eV or more."}, "notes": ["A limit is the Fermi level at which the first of these native defects costs nothing, and says nothing of whether a dopant dissolves or is shallow.", "The remaining notes are on the crystal's structure and ground state.", "The gap in r²SCAN is typically 20 to 30% too narrow, by our tests."], "caution": "The crystal's structure or ground state is in some doubt; see the notes after the results.", "structure": {"cell": {"a": 4.899, "c": 12.514}, "sites": [["B", "18h", 0.1185, 0.8815, 0.3914], ["B", "18h", 0.1371, 0.8629, 0.1424]], "relaxed_in": "r²SCAN", "starting_structure": "a measured one from the Crystallography Open Database"}, "values": {"host_band_gap_eV": 2.1, "p_type_limit_above_valence_band_eV": -1.16, "n_type_limit_below_conduction_band_eV": -0.46, "growth_for_these_limits": "that of the element itself"}, "ground_state": {"method": "r²SCAN", "program": "our DFT code", "energy_above_hull_meV_per_atom": 0, "magnetic_order": "none"}, "notes_on_the_results": {"notes": ["The limits are from vacancies of B; interstitial B. Net charges are in brackets, with any spin. The elements' usual charges are no guide here, so each is taken with its electrons paired at growing charges of both signs, up to one that is too great for it, and beyond 4 only as far as its ions' full charges lead. Unpaired electrons are tried where one of those states has a level for them. A listed state needn't be the defect's stable one anywhere in the gap, and at a high charge may include carriers that the host traps beside it. A defect that rebuilds its bonds in a way that wasn't calculated may cost less, which would make a limit too hopeful. The supercell has 96 atoms, and its images lie 9.8 Å apart. There, at one mean-value k-point, away from Γ, VASP relaxed 34 defect structures with PBEsol, and then, with r²SCAN, each defect's best at each charge that it held. A relaxation stops, often at its first step in the second functional, once it is predicted to gain under 4 meV more in the first or 8 meV in the second, and that gain is counted. One that runs out of steps may have up to 50 meV left. The size correction (after Kumagai and Oba) uses a static permittivity of 7.4 to 10.1 by axis.", "Aligned by the mean electrostatic potential, HSE06's valence-band top lies 0.36 eV below r²SCAN's, and its conduction-band bottom 0.14 eV above r²SCAN's, whose gap is 1.61 eV with the supercell's settings.", "p-type limit: −1.16 eV, counted from the valence-band top into the gap, and so inside the band. Only with the Fermi level there would interstitial B (3+) cost nothing. This is with a chemical potential, counted from the element at 0 K, of 0.00 eV for B.", "In that growth, with the Fermi level at the valence-band top, the formation energies, in the order in which the donors would pin it, are 3.48 eV for interstitial B (3+), 3.12 eV for interstitial B (2+, spin 1/2), 7.77 eV for the B vacancy (3+), 5.94 eV for the B vacancy (2+, spin 1/2), 3.25 eV for the B vacancy (+) and 3.41 eV for interstitial B (+). Where a defect costs more at a greater charge, by these energies it never takes that charge with the Fermi level in the gap. Interstitial B (3+) has 6 B at 1.74 to 1.79 Å.", "n-type limit: −0.46 eV, counted from the conduction-band bottom into the gap, and so inside the band. Only with the Fermi level there would the B vacancy (3−) cost nothing. This is in the same growth.", "In that growth, with the Fermi level at the conduction-band bottom, the formation energies, in the order in which the acceptors would pin it, are 1.37 eV for the B vacancy (3−), 1.27 eV for the B vacancy (2−, spin 1/2), 1.80 eV for the B vacancy (−) and 4.72 eV for interstitial B (−). Where a defect costs more at a greater charge, by these energies it never takes that charge with the Fermi level in the gap. Around the B vacancy (3−), its 7 nearest B (at first 1.77 to 2.01 Å away) move by under 0.05 Å on average.", "Interstitial B (3−) and interstitial B (2−) are left out, since each doesn't hold that charge here, and gives electrons to the conduction band or to distant atoms. Whether a defect holds a charge was tested only in PBEsol or r²SCAN, so a state that is left out might be held with the Fermi level between r²SCAN's band edge and HSE06's. The n-type limit lies beyond r²SCAN's own band edge, so such a state could pin the Fermi level sooner. A hole or an electron in a wide orbital that is made of a band's own states is taken to move with that band's edge from r²SCAN to HSE06. The formation energies above include that change, which is 1.44 eV for the B vacancy (3+) and 0.72 eV for the B vacancy (2+, spin 1/2). Far inside a band, a charge state that wasn't calculated can form first. So may one that the defect doesn't hold at the band's edge. Such a limit can therefore be too hopeful, by up to about 1 eV.", "The remaining notes are on the crystal's structure and ground state.", "Learned potentials relaxed some other structures of this formula and put them higher, and DFT didn't calculate them, so one may still be lower."]}, "run_times": {"this_property": ["Our DFT code, r²SCAN single point (12 atoms, 5×5×5 k-mesh): 3 s on 4 vCPUs (AMD EPYC).", "Our DFT code, HSE06 single point with band energies (12 atoms, 5×5×5 k-mesh, bands at 5 k-points): 15 s on 16 vCPUs (AMD EPYC).", "Our DFT code, r²SCAN single point with band energies (12 atoms, 6×6×6 k-mesh, bands at 4 k-points): 8 s on 4 vCPUs (Intel Xeon).", "Our DFT code, r²SCAN DFPT Γ-point phonons, permittivity and Born charges with their ground state (12 atoms, 6×6×6 k-mesh, 6×6×6 k-mesh for the density and further k-points of its own for the field's response): 7 s on 16 vCPUs (AMD EPYC).", "pydefect, finite-size charge corrections, 44 runs: 2 to 3 s each on 4 vCPUs, summing to 90 s.", "Its runs, timed or not, include those on the perfect crystal, and any on an element, but not those behind its hull of competing phases."]}}